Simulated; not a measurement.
{"property": "XPS core-level shifts at a defect", "host": "monoclinic ZrO₂", "formula": "ZrO2", "space_group": "P2_1/c", "defect": "Mg on a site of Zr next to Mg on a site of Zr", "symbol": "Mg_Zr–Mg_Zr(-2)", "charge": -2, "series": ["Core-level shifts of Mg in monoclinic ZrO₂", "Core-level shifts of the host's atoms around a guest on a site of Zr next to Mg on a site of Zr in monoclinic ZrO₂"], "method": "Every value is calculated by DFT, and not measured, in the plane-wave PAW program VASP 6.6.1. The cell has 144 sites, on a lattice from r²SCAN in our DFT code, with one mean-value k-point, a cutoff of 410 eV and the PAW files Mg_GW, O and Zr_sv. The start is the lowest state of this charge in an earlier search of many sites, shapes and spins, in r²SCAN and HSE06. Its relaxation is in the meta-GGA r²SCAN, as a closed shell. That state's bonds, charges and core levels are used to choose at most three atoms, within 5.5 Å of the defect. On that structure, r²SCAN, the screened hybrid HSE06 and the GGA PBEsol give each one's binding energy as the difference of two total energies (ΔSCF), without and with a whole core hole. Its electron leaves the cell, the valence electrons relax, and the atoms and the other core electrons are held. The hole has no spin, and there is no spin–orbit coupling. Such an energy holds a constant of the PAW file, so only its shift is given, from a reference in the same supercell. Our own code aligns each cell with the perfect one by its far atoms' core levels, and takes out the potential of a charged defect's images, as Kumagai and Oba's point charges (Phys. Rev. B 89, 195205) in the crystal's calculated static permittivity. Bader charges are from critic2, with the smooth valence density summed in the whole density's basins, so they can differ from all-electron ones. The warm-ups start from neutral atoms' density, which in a charged cell draws a harmless warning from VASP's mixer (BRMIX).", "definitions": "A positive shift is to a higher binding energy. It's that between two peaks of one sample, with one Fermi level, in the limit of few defects. A defect that moves the Fermi level also moves all the peaks together, which isn't counted. A charged defect's own potential is counted, with no screening by free carriers or by a nearby defect of the other sign. The initial-state part is from the Kohn–Sham core level in the ground state, and the screening part is the rest, which is negative where the electrons screen the hole better than at the reference. The final state is the one that an SCF with a closed shell reached, and there are no satellites, widths or intensities. Few atoms lie beside a dilute defect, so a shift doesn't show that its peak could be seen. A small v is a vacancy.", "lab_check": "This method missed its lab check, whose mark was a mean miss of 25%. On 36 shifts of a host's atom with one or two known bonds changed, r²SCAN's mean miss was 0.63 eV, or 56% of the measured shifts' mean size (59% in HSE06 and 52% in PBEsol). Of the 34 that were measured at 0.3 eV or more, it gave 33 the right sign and 1 almost no shift, but it gave the smaller shift of Si–H in silicon the wrong sign. All are lines of O, C, Si, Ge or As, so no metal's line was checked, and none was measured at a lone defect in a bulk crystal. They are of the same bond at a surface, at an interface or in a film, where its strain, screening and charge differ. Our shift was too large in 13 of the 14 where our defect was charged (mostly O–H), and too small in 15 of the 22 where it was neutral. On 6 shifts between two forms of a guest, mostly in heavily doped or implanted samples, r²SCAN's mean miss was 2.55 eV (89%), with every sign right. Most of that miss is from two shifts in SiO₂ between forms of opposite charge, which it made about 2.5 times too large.", "known_error": "In our tests in r²SCAN, a cell about twice as large moved 35 shifts at 16 charged defects by a mean 0.02 eV (1.5% of their mean size) and at most 0.08, and 12 shifts at 6 neutral ones by a mean 0.04 eV (6%) and at most 0.15, at a deep defect in silicon. A cutoff of 600 eV with harder PAW files for the light elements moved 20 shifts by a mean 0.01 eV (0.7%). Like atoms' core levels in the perfect cells differ by up to 0.04 eV, and mostly by under 0.01, so a shift of under 0.1 eV means little. Searching 61 defects again, with three times the random moves, found a lower state at 7 of their 183 stable charges (4%).", "notes": ["In our test on one pair of gas molecules, the frozen core of this PAW file for Mg made the Mg 2p shift 13% larger than all-electron ΔSCF's in PySCF."], "lines": [{"line": "Mg 2p", "atom": "Mg1", "which": "the defect's own Mg", "neighbours_in_r²SCAN": "7 O at 2.03 to 2.34 Å", "Bader_charge_in_r²SCAN_e": 1.71, "against": "the line of Mg_Zr(-2) in the same crystal", "shift_eV": {"r²SCAN": 0.2, "HSE06": 0.22, "PBEsol": 0.17}, "agreement_between_methods": "The three methods agree on the sign. They span 0.05 eV, or 25% of their mean size.", "parts_in_r²SCAN_eV": {"initial_state": 0.2, "screening": 0.0}, "alignment_and_images_included_in_r²SCAN_eV": -0.08, "reference_sites_in_r²SCAN": [{"neighbours": "7 O at 2.02 to 2.52 Å", "Bader_charge_e": 1.71}]}, {"line": "Mg 2p", "atom": "Mg2", "which": "the defect's own Mg", "neighbours_in_r²SCAN": "6 O at 2.06 to 2.34 Å", "Bader_charge_in_r²SCAN_e": 1.7, "against": "the line of Mg_Zr(-2) in the same crystal", "shift_eV": {"r²SCAN": 0.09, "HSE06": 0.1, "PBEsol": 0.1}, "agreement_between_methods": "The three methods agree that it's within 0.1 eV of zero. They span 0.01 eV.", "parts_in_r²SCAN_eV": {"initial_state": 0.12, "screening": -0.03}, "alignment_and_images_included_in_r²SCAN_eV": -0.08, "reference_sites_in_r²SCAN": [{"neighbours": "7 O at 2.02 to 2.52 Å", "Bader_charge_e": 1.71}]}, {"line": "O 1s", "atom": "O4", "which": "the O whose bonds the defect changes most, or one of several such, which is on or near a site of its own, 2.0 Å from the nearest part of the defect", "neighbours_in_r²SCAN": "1 O at 1.49 Å, 1 Mg at 2.04 Å and 1 Zr at 2.23 Å", "Bader_charge_in_r²SCAN_e": -0.73, "against": "the line of O on the same kind of site in the perfect crystal", "shift_eV": {"r²SCAN": 1.87, "HSE06": 1.97, "PBEsol": 1.73}, "shift_from_the_mean_line_of_all_its_sites_eV": {"r²SCAN": 1.64, "HSE06": 1.72, "PBEsol": 1.51}, "agreement_between_methods": "The three methods agree on the sign. They span 0.24 eV, or 13% of their mean size.", "parts_in_r²SCAN_eV": {"initial_state": 1.55, "screening": 0.32}, "alignment_and_images_included_in_r²SCAN_eV": -0.5, "reference_sites_in_r²SCAN": [{"share": 0.5, "neighbours": "4 Zr at 2.15 to 2.27 Å", "Bader_charge_e": -1.36, "shift_from_the_mean_eV": 0.22}, {"is_this_atom's": true, "share": 0.5, "neighbours": "3 Zr at 2.05 to 2.16 Å", "Bader_charge_e": -1.3, "shift_from_the_mean_eV": -0.22}]}], "structure_in_r²SCAN": {"shape": "One Mg lies on a 7-fold site of Zr, with 7 O at 2.03 to 2.34 Å. One Mg lies on a 7-fold site of Zr, with 6 O at 2.06 to 2.34 Å. Those two atoms are 3.66 Å apart. Of the host's other atoms, these have drawn together: O–O from 2.80 to 1.49 Å.", "largest_force_eV_per_Å": 0.03, "triplet_above_the_closed_shell_at_this_structure_and_k_point_eV": 3.34, "nearest_and_most_shifted_atoms": {"columns": "atom, x, y and z (Å from the defect's middle), Bader charge (e), and initial-state shift (eV; Mg 2p, O 1s and Zr 3d) from its own site in the perfect crystal, or for one of the defect's own atoms from its reference", "rows": ["Mg1 0.232 1.205 -1.359 +1.71 +0.20", "Mg2 -0.232 -1.205 1.359 +1.70 +0.12", "O3 0.836 2.559 0.028 -1.39 -0.73", "O4 -0.929 -0.457 -1.599 -0.73 +1.55", "O5 -1.958 -2.163 0.777 -1.33 -0.53", "O6 0.416 -2.658 2.670 -1.39 -0.69", "O7 -1.450 0.361 1.919 -1.34 -0.80", "O8 -1.573 2.174 -1.749 -1.33 -0.67", "O9 1.208 -0.073 0.245 -1.42 -1.09", "O10 1.273 2.608 -2.642 -1.38 -0.52", "O11 1.703 -0.093 -2.480 -1.38 -0.68", "O12 0.914 -0.062 2.941 -1.37 -0.75", "O13 0.830 -2.776 -0.008 -1.35 -0.64", "O14 -0.903 -0.001 -3.013 -0.77 +1.95", "Zr15 2.372 3.608 -0.982 +2.65 -0.38", "Zr16 -0.708 0.992 3.810 +2.65 -0.44"]}, "references": {"Mg_Zr(-2)": "One Mg lies on a 7-fold site of Zr, with 7 O at 2.02 to 2.52 Å."}, "primitive_cell_Å": ["5.1534 0.0000 -0.0098", "0.0000 5.2249 0.0000", "-0.8617 0.0000 5.2606"], "supercell_matrix": [[-1, -2, -1], [1, -2, 1], [-2, 1, 1]], "nearest_image_Å": 12.5}, "run_times": ["r²SCAN relaxation in VASP, with core levels and a triplet's single point, 2 runs (144 atoms): 619 to 1,016 s each on 16 vCPUs (AMD EPYC).", "r²SCAN relaxation of the perfect cell in VASP, with core levels and Bader charges (144 atoms): 405 s on 16 vCPUs (AMD EPYC).", "r²SCAN single point in VASP, and its Bader charges in critic2, 3 runs (144 atoms): 195 to 396 s each on 16 vCPUs (AMD EPYC, Intel Xeon).", "r²SCAN single points without a core hole and with each, in VASP, from a semilocal warm-up, 3 runs (144 atoms): 358 to 709 s each on 16 vCPUs (AMD EPYC, Intel Xeon).", "HSE06 single point without a core hole, in VASP, from a semilocal warm-up, 3 runs (144 atoms): 838 to 1,351 s each on 16 vCPUs (AMD EPYC, Intel Xeon).", "HSE06 single point with a core hole, in VASP, from a semilocal warm-up, 6 runs (144 atoms): 1,058 to 1,462 s each on 16 vCPUs (AMD EPYC, Intel Xeon).", "PBEsol single points without a core hole and with each, in VASP, from a semilocal warm-up, 3 runs (144 atoms): 213 to 744 s each on 16 vCPUs (AMD EPYC, Intel Xeon).", "PBEsol single point without a core hole, in VASP, from a semilocal warm-up (144 atoms): 140 s on 16 vCPUs (AMD EPYC)."]}